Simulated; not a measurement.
{"formula": "NaClO3", "space_group": "P2_13", "property": "band gap under pressure", "method": {"name": "r²SCAN, from cells of slightly less and more volume with the shape and atoms relaxed, at 0 K", "program": "dft", "known_error": "In our tests of r²SCAN on nine mostly stiff crystals without moments, the gap's dE/d ln V was on average 1.0 eV from the measured one and its dE/dP 7 meV per GPa, though a soft crystal's error per GPa can be many times that."}, "notes": ["The remaining notes are on the crystal's structure and ground state.", "The gap in r²SCAN is typically 20 to 30% too narrow, by our tests."], "caution": "Some of these results are doubtful; see the notes after them.", "values": {"gap_slope_with_pressure_meV_per_GPa": -16.9, "gap_slope_with_log_volume_eV": 0.52, "least_direct_gap_slope_with_log_volume_eV": 0.52, "hydrostatic_bulk_modulus_GPa": 30.6}, "measured": ["Measured: bulk modulus 24.6 GPa (isothermal).", "Measured: bulk modulus 25.89 GPa (cubic, 298 K, adiabatic, from single-crystal constants, resonance)."], "structure": {"cell": {"a": 6.538}, "sites": [["Na", "4a", 0.0693, 0.0693, 0.0693], ["Cl", "4a", 0.4152, 0.4152, 0.4152], ["O", "12b", 0.0008, 0.1994, 0.4064]], "relaxed_in": "r²SCAN", "starting_structure": "a measured one from the Crystallography Open Database"}, "ground_state": {"method": "r²SCAN", "program": "dft", "energy_above_hull_meV_per_atom": 121, "band_gap_eV": 6.23, "magnetic_order": "none"}, "notes_on_the_results": {"notes": ["With 2% less and more volume (steps of 0.02 in ln V), and the shape and atoms relaxed, the pressure changes by +0.65 and −0.57 GPa, which is a bulk modulus of 30.6 GPa.", "The r²SCAN gap changes by −10 meV when squeezed and by +10 meV when stretched, so dE/d ln V is 0.52 eV and dE/dP is −16.9 meV per GPa.", "The gap stays direct, so the least direct gap has nearly the same slope.", "A slope of under 1 eV in the volume is within the method's error, so even its sign is unsure."]}, "run_times": {"this_property": ["r²SCAN relaxation in a fixed cell, 3 runs (20 atoms, 128 k-points): from 10 s (2 steps) to 15 s (5 steps) on 16 vCPUs (AMD EPYC), summing to 38 s.", "r²SCAN single point with band energies, 3 runs (20 atoms, 32 k-points, bands at 34 k-points): 19 to 20 s each on 4 vCPUs (AMD EPYC), summing to 58 s.", "Together these used 14 vCPU-minutes."]}}